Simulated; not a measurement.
{"material": "amorphous B₀.₉Al₀.₁O₁.₅ on Ge", "family": "amorphous insulators on silicon, germanium and other cubic channels", "design": {"channel": "Ge", "host": "B", "guest": "Al", "share": 0.1, "nitrogen": 0}, "what": "one periodic stack of amorphous B₀.₉Al₀.₁O₁.₅ and Ge(001), with two interfaces", "formula": "Al6B58Ge88O112", "method": "A stack is periodic, with two abrupt interfaces on Ge(001), and has no native oxide, interlayer, hydrogen or fixed charge. The insulator has just enough extra anions to take the electrons of the faces' cut bonds. The insulator was melted and quenched between the faces by the learned potential PET-MAD, with every mass set to 25 u, under restraints that keep the channel whole, its back bonds free of anions, the anions apart and the film unpolarised. Then r²SCAN relaxed it for up to about eight steps at one k-point, with the channel's inner planes held, and lined up the two sides by the potentials at their atoms. The insulator's edges are medians over 6 cells of the glass alone, which PET-MAD quenched and r²SCAN relaxed. They are from PBE0 with 1/ε∞ of exact exchange, in one snapshot of PET-MAD's zero-point and 300 K vibrations. The channel's edges are HSE06's at r²SCAN's lattice, with the valence edge raised as spin–orbit coupling raises r²SCAN's. The code is our DFT code, but for the channel's lattice and spin–orbit shift and the glass's ε∞, which are VASP's.", "check_against_measurements": {"summary": "This method failed its check, against internal photoemission from one group on 12 channels and photoemission from seven groups on silicon. Between channels, a change in the insulator's conduction edge over the channel's valence edge was 0.68 eV off (root mean square), where 0.5 was allowed and predicting no change gives 0.70. A change of insulator was 0.69 eV off for electrons, against 0.64, and 0.87 for holes, against 0.92. Without silica, both were about twice as far off as predicting no change. Against internal photoemission, the conduction edges of insulators other than silica lay 0.5 eV too low on silicon, on average, and 0.5 eV too high on germanium. Barriers for holes were 0.7 eV too high on average, and Al₂O₃'s and HfO₂'s on silicon 0.9 to 2.3 eV too high. Nine of the alloy channels weren't compared, SiGe among them. The channel's gap, which the barrier for electrons subtracts, is unchecked, as are the density, the permittivity and the bonds.", "properties": {}}, "caveats": ["The potential feels no long-range field, and it sets where the ions near the interface end up, and so the interface's dipole. Melting eight pairs again in r²SCAN moved their mean barriers by up to 0.7 eV, and the standard errors leave that out.", "A stack has a gap if r²SCAN gives it over 0.3 eV at its one k-point. The others are averaged in, and the mean is unsound if they are the majority.", "By our own rule, a cell is partly crystallised if its cations' strongest Bragg peak is over half a perfect crystal's. Glassy ones have 0.15 to 0.4 of it, and some lie between.", "The hybrid's gaps of these glasses can miss those of real films by about 2 eV either way. Silica's is 9.9 eV against a measured 8.9 (Afanas'ev and Stesmans, 2000)."], "this_stack": {"electron_barrier_ev": 5.866, "hole_barrier_ev": 3.548, "r2scan_gap_at_one_k_point_ev": 0.001}, "mean_of_all_stacks": {"electron_barrier_ev": 5.152, "hole_barrier_ev": 4.262, "percent_with_a_gap": 50.0}, "partly_crystallised": false, "strongest_bragg_peak_of_the_cations": 0.161, "mean_atom_of_the_channel_faces": {"bonds_to_insulator_anions": 1.875, "bonds_to_insulator_cations": 0.0, "bonds_along_the_face": 0.125, "share_with_under_four_bonds": 0.125}, "largest_force_left_ev_angstrom": 0.427, "quench_ps": 14.4, "structure_from_learned_potential": {"lattice_angstrom": [[11.361, 0.0, 0.0], [0.0, 11.361, 0.0], [0.0, 0.0, 34.406]], "sites_fractional": [["Ge", 0.9651, 0.9929, 0.4132], ["Ge", 0.2984, 0.2968, 0.4297], ["Ge", 0.9852, 0.4672, 0.4105], ["Ge", 0.2406, 0.7359, 0.4142], ["Ge", 0.5109, 0.9952, 0.3999], ["Ge", 0.7614, 0.2651, 0.4106], ["Ge", 0.4598, 0.4654, 0.4128], ["Ge", 0.8008, 0.7524, 0.4239], ["Ge", 0.144, 0.3637, 0.3752], ["Ge", 0.3677, 0.1409, 0.3747], ["Ge", 0.121, 0.8781, 0.3752], ["Ge", 0.3775, 0.625, 0.3713], ["Ge", 0.6159, 0.376, 0.3716], ["Ge", 0.8697, 0.1274, 0.3679], ["Ge", 0.6486, 0.8594, 0.3695], ["Ge", 0.8829, 0.6233, 0.3718], ["Ge", 0.007, 0.2516, 0.3316], ["Ge", 0.2482, 0.0045, 0.3332], ["Ge", 0.0027, 0.7527, 0.3312], ["Ge", 0.2483, 0.5007, 0.3311], ["Ge", 0.4987, 0.2485, 0.33], ["Ge", 0.7494, 0.0, 0.3283], ["Ge", 0.5038, 0.7515, 0.3306], ["Ge", 0.7475, 0.5022, 0.3318], ["Ge", 0.125, 0.125, 0.2889], ["Ge", 0.375, 0.375, 0.2889], ["Ge", 0.125, 0.625, 0.2889], ["Ge", 0.375, 0.875, 0.2889], ["Ge", 0.625, 0.125, 0.2889], ["Ge", 0.875, 0.375, 0.2889], ["Ge", 0.625, 0.625, 0.2889], ["Ge", 0.875, 0.875, 0.2889], ["Ge", 0.0, 0.0, 0.2476], ["Ge", 0.25, 0.25, 0.2476], ["Ge", 0.0, 0.5, 0.2476], ["Ge", 0.25, 0.75, 0.2476], ["Ge", 0.5, 0.0, 0.2476], ["Ge", 0.75, 0.25, 0.2476], ["Ge", 0.5, 0.5, 0.2476], ["Ge", 0.75, 0.75, 0.2476], ["Ge", 0.125, 0.375, 0.2064], ["Ge", 0.375, 0.125, 0.2064], ["Ge", 0.125, 0.875, 0.2064], ["Ge", 0.375, 0.625, 0.2064], ["Ge", 0.625, 0.375, 0.2064], ["Ge", 0.875, 0.125, 0.2064], ["Ge", 0.625, 0.875, 0.2064], ["Ge", 0.875, 0.625, 0.2064], ["Ge", 0.0, 0.25, 0.1651], ["Ge", 0.25, 0.0, 0.1651], ["Ge", 0.0, 0.75, 0.1651], ["Ge", 0.25, 0.5, 0.1651], ["Ge", 0.5, 0.25, 0.1651], ["Ge", 0.75, 0.0, 0.1651], ["Ge", 0.5, 0.75, 0.1651], ["Ge", 0.75, 0.5, 0.1651], ["Ge", 0.125, 0.125, 0.1238], ["Ge", 0.375, 0.375, 0.1238], ["Ge", 0.125, 0.625, 0.1238], ["Ge", 0.375, 0.875, 0.1238], ["Ge", 0.625, 0.125, 0.1238], ["Ge", 0.875, 0.375, 0.1238], ["Ge", 0.625, 0.625, 0.1238], ["Ge", 0.875, 0.875, 0.1238], ["Ge", 0.9971, 0.0036, 0.0839], ["Ge", 0.2553, 0.246, 0.0839], ["Ge", 0.0023, 0.5005, 0.081], ["Ge", 0.2521, 0.7498, 0.0802], ["Ge", 0.5013, 0.9954, 0.0813], ["Ge", 0.7512, 0.2518, 0.0818], ["Ge", 0.5001, 0.5013, 0.0836], ["Ge", 0.7552, 0.7459, 0.0842], ["Ge", 0.1342, 0.3719, 0.0441], ["Ge", 0.3786, 0.1244, 0.041], ["Ge", 0.1195, 0.8811, 0.0431], ["Ge", 0.3858, 0.6251, 0.0394], ["Ge", 0.6314, 0.3854, 0.0426], ["Ge", 0.88, 0.1307, 0.0416], ["Ge", 0.6291, 0.8633, 0.043], ["Ge", 0.8788, 0.6306, 0.0401], ["Ge", 0.0215, 0.2443, 0.0012], ["Ge", 0.2204, 0.0274, 0.0038], ["Ge", 0.974, 0.7869, 0.0001], ["Ge", 0.2802, 0.4706, 0.0036], ["Ge", 0.4934, 0.2702, 0.0038], ["Ge", 0.7641, 0.9847, 0.0063], ["Ge", 0.5603, 0.6978, 0.0021], ["Ge", 0.7278, 0.5358, 0.9997], ["O", 0.5312, 0.742, 0.9534], ["O", 0.14, 0.6259, 0.4288], ["B", 0.7313, 0.632, 0.8366], ["B", 0.0712, 0.8185, 0.581], ["O", 0.1036, 0.3219, 0.7386], ["B", 0.396, 0.6233, 0.7953], ["B", 0.8305, 0.6107, 0.4869], ["O", 0.4253, 0.886, 0.4244], ["B", 0.4729, 0.4967, 0.7034], ["B", 0.0073, 0.1223, 0.4881], ["O", 0.5366, 0.5362, 0.4514], ["B", 0.6648, 0.1568, 0.9538], ["O", 0.0112, 0.877, 0.6565], ["O", 0.9963, 0.6726, 0.7049], ["O", 0.4651, 0.0099, 0.6214], ["O", 0.2071, 0.1994, 0.6938], ["O", 0.1874, 0.7877, 0.5774], ["O", 0.4337, 0.7051, 0.8204], ["O", 0.8737, 0.5949, 0.5233], ["O", 0.8965, 0.5638, 0.657], ["O", 0.6985, 0.5221, 0.5534], ["O", 0.3985, 0.5969, 0.6219], ["O", 0.5863, 0.106, 0.4958], ["B", 0.7545, 0.2789, 0.6523], ["B", 0.8952, 0.8951, 0.6519], ["O", 0.9689, 0.4653, 0.7127], ["O", 0.5188, 0.0361, 0.5551], ["O", 0.5284, 0.6586, 0.8912], ["B", 0.7721, 0.9944, 0.844], ["B", 0.1893, 0.2367, 0.7309], ["O", 0.8344, 0.8282, 0.6241], ["O", 0.0711, 0.8895, 0.735], ["B", 0.5332, 0.3356, 0.891], ["O", 0.0613, 0.9059, 0.9166], ["B", 0.5161, 0.9689, 0.5891], ["O", 0.5162, 0.4549, 0.8956], ["O", 0.7505, 0.1864, 0.9289], ["O", 0.5959, 0.5393, 0.6124], ["O", 0.1567, 0.1823, 0.6285], ["O", 0.17, 0.292, 0.8142], ["O", 0.9954, 0.7317, 0.5906], ["B", 0.4715, 0.6738, 0.9272], ["O", 0.4354, 0.2696, 0.8982], ["O", 0.0377, 0.7144, 0.8892], ["B", 0.1349, 0.2339, 0.6635], ["O", 0.6827, 0.7393, 0.8344], ["B", 0.0451, 0.0275, 0.5513], ["B", 0.6395, 0.5981, 0.4544], ["O", 0.274, 0.8013, 0.4597], ["B", 0.6112, 0.5763, 0.5752], ["B", 0.1256, 0.9609, 0.8874], ["O", 0.3885, 0.3714, 0.9858], ["Al", 0.0476, 0.3442, 0.7889], ["O", 0.0489, 0.3145, 0.6696], ["O", 0.2359, 0.0025, 0.8959], ["O", 0.8674, 0.3721, 0.4204], ["O", 0.5333, 0.0863, 0.8964], ["O", 0.0055, 0.0292, 0.5133], ["B", 0.0748, 0.6002, 0.8981], ["O", 0.1223, 0.1346, 0.984], ["O", 0.371, 0.6203, 0.9375], ["B", 0.4754, 0.9597, 0.6591], ["Al", 0.9034, 0.424, 0.9302], ["O", 0.6813, 0.1712, 0.553], ["B", 0.0678, 0.3977, 0.702], ["O", 0.4311, 0.5066, 0.7995], ["O", 0.295, 0.3314, 0.5129], ["O", 0.9984, 0.8888, 0.7979], ["O", 0.6994, 0.057, 0.6105], ["O", 0.0747, 0.3897, 0.5414], ["O", 0.2659, 0.949, 0.9626], ["B", 0.6359, 0.1407, 0.4622], ["O", 0.2663, 0.9534, 0.5451], ["O", 0.0046, 0.5147, 0.9089], ["O", 0.746, 0.0544, 0.8109], ["O", 0.8626, 0.8855, 0.9834], ["B", 0.855, 0.4632, 0.642], ["O", 0.341, 0.8412, 0.7362], ["O", 0.3693, 0.4411, 0.6956], ["O", 0.8385, 0.3412, 0.894], ["B", 0.2671, 0.4559, 0.6746], ["B", 0.8572, 0.3311, 0.5867], ["B", 0.3253, 0.011, 0.5164], ["O", 0.6398, 0.2915, 0.8812], ["O", 0.7995, 0.6708, 0.5836], ["O", 0.3611, 0.2041, 0.8177], ["O", 0.0297, 0.4851, 0.4592], ["O", 0.6926, 0.9798, 0.8735], ["B", 0.2785, 0.8391, 0.5589], ["B", 0.7445, 0.2756, 0.9005], ["O", 0.0302, 0.736, 0.9564], ["O", 0.7835, 0.4985, 0.9549], ["B", 0.1276, 0.5571, 0.4627], ["O", 0.7113, 0.1944, 0.673], ["O", 0.3202, 0.6552, 0.7666], ["B", 0.0888, 0.865, 0.7721], ["O", 0.1989, 0.5928, 0.8982], ["O", 0.8392, 0.6061, 0.8226], ["O", 0.3891, 0.9538, 0.4882], ["O", 0.4911, 0.3169, 0.7783], ["B", 0.9872, 0.9395, 0.8326], ["O", 0.3119, 0.1282, 0.5102], ["O", 0.202, 0.5528, 0.4921], ["O", 0.3642, 0.1107, 0.935], ["O", 0.501, 0.8981, 0.869], ["B", 0.3166, 0.8339, 0.6968], ["O", 0.5478, 0.662, 0.5573], ["B", 0.1721, 0.1774, 0.5901], ["B", 0.8821, 0.5023, 0.8068], ["Al", 0.7029, 0.0424, 0.6625], ["O", 0.2695, 0.2218, 0.5717], ["O", 0.7226, 0.224, 0.4589], ["Al", 0.212, 0.4529, 0.5315], ["O", 0.5985, 0.0938, 0.4276], ["O", 0.8857, 0.4329, 0.6041], ["O", 0.3836, 0.8921, 0.6699], ["O", 0.5532, 0.1364, 0.8075], ["O", 0.0879, 0.9787, 0.8512], ["O", 0.264, 0.4453, 0.6346], ["B", 0.9989, 0.3072, 0.5314], ["B", 0.3133, 0.519, 0.6075], ["O", 0.7979, 0.4235, 0.7937], ["O", 0.1911, 0.8098, 0.7848], ["O", 0.9233, 0.2549, 0.7885], ["O", 0.8964, 0.2869, 0.5533], ["B", 0.8168, 0.3048, 0.7877], ["O", 0.2088, 0.5144, 0.9612], ["O", 0.3786, 0.7772, 0.5531], ["B", 0.2605, 0.573, 0.9306], ["O", 0.0855, 0.1296, 0.5667], ["B", 0.5732, 0.9872, 0.878], ["O", 0.776, 0.255, 0.6083], ["O", 0.7149, 0.2409, 0.7824], ["O", 0.9983, 0.4812, 0.8047], ["B", 0.2585, 0.2319, 0.7984], ["B", 0.4685, 0.2205, 0.8008], ["O", 0.1674, 0.472, 0.6945], ["B", 0.5751, 0.5456, 0.8796], ["Al", 0.0754, 0.7997, 0.6942], ["B", 0.7175, 0.1518, 0.5901], ["O", 0.03, 0.9279, 0.5718], ["O", 0.5775, 0.238, 0.9622], ["B", 0.8791, 0.7456, 0.6003], ["O", 0.8461, 0.9024, 0.4297], ["O", 0.6655, 0.0525, 0.9742], ["O", 0.5304, 0.562, 0.6757], ["O", 0.0111, 0.0958, 0.4485], ["O", 0.5488, 0.8514, 0.5856], ["O", 0.7833, 0.3886, 0.6627], ["B", 0.2904, 0.2283, 0.5319], ["O", 0.284, 0.5162, 0.5702], ["O", 0.0111, 0.2373, 0.498], ["B", 0.9553, 0.5701, 0.693], ["O", 0.833, 0.9734, 0.6729], ["O", 0.2562, 0.1928, 0.7599], ["O", 0.8812, 0.6951, 0.4641], ["O", 0.965, 0.3305, 0.9657], ["B", 0.4791, 0.4342, 0.7721], ["O", 0.2235, 0.7713, 0.6844], ["B", 0.505, 0.5675, 0.6371], ["B", 0.6725, 0.1441, 0.7998], ["B", 0.2891, 0.0185, 0.9303], ["B", 0.04, 0.7891, 0.9197], ["B", 0.7967, 0.592, 0.554], ["B", 0.5968, 0.1037, 0.5354], ["B", 0.4902, 0.7637, 0.5666], ["Al", 0.5393, 0.7663, 0.8484], ["O", 0.524, 0.4835, 0.7387], ["B", 0.3637, 0.8816, 0.4586], ["O", 0.6676, 0.5411, 0.8562], ["O", 0.7311, 0.5504, 0.4745], ["O", 0.8827, 0.9544, 0.8513], ["O", 0.5727, 0.9818, 0.6796], ["B", 0.283, 0.7709, 0.7625], ["O", 0.6523, 0.708, 0.4369], ["B", 0.4422, 0.1537, 0.9078]]}, "structure_after_r2scan": {"lattice_angstrom": [[11.361, 0.0, 0.0], [0.0, 11.361, 0.0], [0.0, 0.0, 34.406]], "sites_fractional": [["Ge", 0.9813, 0.9963, 0.4101], ["Ge", 0.2939, 0.2996, 0.4697], ["Ge", 0.9913, 0.452, 0.4086], ["Ge", 0.2392, 0.7346, 0.4144], ["Ge", 0.4837, 0.0152, 0.3999], ["Ge", 0.7589, 0.2633, 0.4097], ["Ge", 0.4631, 0.4712, 0.4258], ["Ge", 0.8394, 0.7493, 0.425], ["Ge", 0.1532, 0.3426, 0.3734], ["Ge", 0.3424, 0.1562, 0.3705], ["Ge", 0.1281, 0.8761, 0.3725], ["Ge", 0.3718, 0.6094, 0.3739], ["Ge", 0.6085, 0.3805, 0.375], ["Ge", 0.8709, 0.1278, 0.3675], ["Ge", 0.6146, 0.8787, 0.3667], ["Ge", 0.8921, 0.617, 0.3708], ["Ge", 0.0044, 0.2516, 0.3302], ["Ge", 0.2484, 0.0038, 0.3306], ["Ge", 0.0044, 0.7519, 0.3301], ["Ge", 0.2444, 0.4938, 0.3307], ["Ge", 0.4969, 0.251, 0.3306], ["Ge", 0.7505, 0.9973, 0.329], ["Ge", 0.4935, 0.7399, 0.3314], ["Ge", 0.7445, 0.5002, 0.3331], ["Ge", 0.125, 0.125, 0.2889], ["Ge", 0.375, 0.375, 0.2889], ["Ge", 0.125, 0.625, 0.2889], ["Ge", 0.375, 0.875, 0.2889], ["Ge", 0.625, 0.125, 0.2889], ["Ge", 0.875, 0.375, 0.2889], ["Ge", 0.625, 0.625, 0.2889], ["Ge", 0.875, 0.875, 0.2889], ["Ge", 0.0, 0.0, 0.2476], ["Ge", 0.25, 0.25, 0.2476], ["Ge", 0.0, 0.5, 0.2476], ["Ge", 0.25, 0.75, 0.2476], ["Ge", 0.5, 0.0, 0.2476], ["Ge", 0.75, 0.25, 0.2476], ["Ge", 0.5, 0.5, 0.2476], ["Ge", 0.75, 0.75, 0.2476], ["Ge", 0.125, 0.375, 0.2064], ["Ge", 0.375, 0.125, 0.2064], ["Ge", 0.125, 0.875, 0.2064], ["Ge", 0.375, 0.625, 0.2064], ["Ge", 0.625, 0.375, 0.2064], ["Ge", 0.875, 0.125, 0.2064], ["Ge", 0.625, 0.875, 0.2064], ["Ge", 0.875, 0.625, 0.2064], ["Ge", 0.0, 0.25, 0.1651], ["Ge", 0.25, 0.0, 0.1651], ["Ge", 0.0, 0.75, 0.1651], ["Ge", 0.25, 0.5, 0.1651], ["Ge", 0.5, 0.25, 0.1651], ["Ge", 0.75, 0.0, 0.1651], ["Ge", 0.5, 0.75, 0.1651], ["Ge", 0.75, 0.5, 0.1651], ["Ge", 0.125, 0.125, 0.1238], ["Ge", 0.375, 0.375, 0.1238], ["Ge", 0.125, 0.625, 0.1238], ["Ge", 0.375, 0.875, 0.1238], ["Ge", 0.625, 0.125, 0.1238], ["Ge", 0.875, 0.375, 0.1238], ["Ge", 0.625, 0.625, 0.1238], ["Ge", 0.875, 0.875, 0.1238], ["Ge", 0.9979, 0.0025, 0.0836], ["Ge", 0.2543, 0.2458, 0.0835], ["Ge", 0.001, 0.5022, 0.0817], ["Ge", 0.2509, 0.7508, 0.0804], ["Ge", 0.4986, 0.9968, 0.0813], ["Ge", 0.7493, 0.2525, 0.0824], ["Ge", 0.5001, 0.5008, 0.0834], ["Ge", 0.7536, 0.7474, 0.0842], ["Ge", 0.1313, 0.3736, 0.0443], ["Ge", 0.3748, 0.1227, 0.0394], ["Ge", 0.1196, 0.8805, 0.0412], ["Ge", 0.3852, 0.627, 0.0395], ["Ge", 0.6308, 0.3838, 0.0415], ["Ge", 0.8775, 0.1306, 0.0423], ["Ge", 0.6248, 0.8636, 0.0431], ["Ge", 0.8762, 0.6298, 0.0402], ["Ge", 0.0163, 0.2462, 0.0023], ["Ge", 0.2154, 0.0289, 0.0007], ["Ge", 0.9683, 0.7875, 0.9998], ["Ge", 0.2783, 0.4729, 0.0043], ["Ge", 0.4885, 0.2712, 0.0034], ["Ge", 0.7597, 0.9862, 0.0071], ["Ge", 0.5585, 0.6981, 0.0018], ["Ge", 0.7245, 0.5376, 0.9999], ["O", 0.5295, 0.7365, 0.9527], ["O", 0.1337, 0.6291, 0.4288], ["B", 0.7079, 0.6368, 0.8318], ["B", 0.0364, 0.8238, 0.574], ["O", 0.0562, 0.315, 0.74], ["B", 0.3805, 0.6089, 0.793], ["B", 0.8287, 0.6072, 0.4854], ["O", 0.4195, 0.897, 0.4268], ["B", 0.4495, 0.4823, 0.6999], ["B", 0.0019, 0.1247, 0.4845], ["O", 0.5344, 0.6017, 0.4449], ["B", 0.6537, 0.1543, 0.954], ["O", 0.9657, 0.8807, 0.6539], ["O", 0.9417, 0.6754, 0.6998], ["O", 0.416, 0.0011, 0.6107], ["O", 0.1572, 0.1943, 0.6937], ["O", 0.1506, 0.7924, 0.5659], ["O", 0.4052, 0.6886, 0.8205], ["O", 0.8536, 0.5731, 0.5222], ["O", 0.8715, 0.5468, 0.6518], ["O", 0.6612, 0.522, 0.5446], ["O", 0.3749, 0.5979, 0.6243], ["O", 0.5558, 0.1152, 0.4891], ["B", 0.7233, 0.2637, 0.6468], ["B", 0.8484, 0.8891, 0.6476], ["O", 0.9291, 0.471, 0.7138], ["O", 0.4873, 0.0357, 0.5467], ["O", 0.5178, 0.6557, 0.8902], ["B", 0.746, 0.9797, 0.8423], ["B", 0.1414, 0.2288, 0.7316], ["O", 0.7974, 0.8183, 0.619], ["O", 0.0502, 0.8791, 0.7308], ["B", 0.528, 0.3316, 0.8889], ["O", 0.0354, 0.9007, 0.9145], ["B", 0.4839, 0.9664, 0.5809], ["O", 0.5142, 0.4511, 0.8952], ["O", 0.741, 0.1825, 0.9295], ["O", 0.5613, 0.5253, 0.6041], ["O", 0.0937, 0.1845, 0.6287], ["O", 0.1425, 0.2878, 0.8148], ["O", 0.9616, 0.7356, 0.5832], ["B", 0.4657, 0.6704, 0.9271], ["O", 0.4275, 0.2677, 0.8926], ["O", 0.0268, 0.7069, 0.8886], ["B", 0.0883, 0.2388, 0.6646], ["O", 0.6505, 0.739, 0.8284], ["B", 0.0196, 0.0328, 0.5488], ["B", 0.6484, 0.6341, 0.4471], ["O", 0.2622, 0.8102, 0.4594], ["B", 0.5737, 0.5713, 0.5679], ["B", 0.0955, 0.9527, 0.8838], ["O", 0.3834, 0.3723, 0.9859], ["Al", 0.018, 0.3415, 0.7921], ["O", 0.0153, 0.3301, 0.6704], ["O", 0.2006, 0.0074, 0.8913], ["O", 0.8645, 0.371, 0.4192], ["O", 0.5161, 0.0785, 0.8952], ["O", 0.9873, 0.0335, 0.5101], ["B", 0.0685, 0.5945, 0.8981], ["O", 0.1156, 0.1381, 0.984], ["O", 0.3648, 0.6192, 0.9381], ["B", 0.4223, 0.9511, 0.6487], ["Al", 0.8957, 0.4224, 0.9307], ["O", 0.6609, 0.1585, 0.5462], ["B", 0.0307, 0.4016, 0.7058], ["O", 0.4172, 0.4929, 0.7963], ["O", 0.2808, 0.3531, 0.522], ["O", 0.9768, 0.8566, 0.7936], ["O", 0.6516, 0.0481, 0.6042], ["O", 0.0508, 0.3907, 0.5398], ["O", 0.2462, 0.9541, 0.9573], ["B", 0.6237, 0.1462, 0.4583], ["O", 0.2377, 0.9654, 0.5399], ["O", 1.0, 0.5065, 0.9081], ["O", 0.7217, 0.0566, 0.8129], ["O", 0.8585, 0.8881, 0.984], ["B", 0.832, 0.4451, 0.6371], ["O", 0.3081, 0.8169, 0.7244], ["O", 0.3332, 0.4589, 0.6949], ["O", 0.8305, 0.3383, 0.895], ["B", 0.2245, 0.4777, 0.6797], ["B", 0.8323, 0.3148, 0.5814], ["B", 0.2896, 0.0337, 0.5132], ["O", 0.6341, 0.2842, 0.8805], ["O", 0.7686, 0.658, 0.5794], ["O", 0.3273, 0.1862, 0.8148], ["O", 0.0302, 0.4784, 0.4575], ["O", 0.6696, 0.9612, 0.8723], ["B", 0.2461, 0.847, 0.5511], ["B", 0.737, 0.2717, 0.901], ["O", 0.0173, 0.7315, 0.9558], ["O", 0.7769, 0.5008, 0.9547], ["B", 0.1191, 0.5599, 0.462], ["O", 0.6657, 0.1845, 0.6659], ["O", 0.3177, 0.6419, 0.7607], ["B", 0.0655, 0.8404, 0.7674], ["O", 0.1926, 0.5919, 0.899], ["O", 0.817, 0.6168, 0.8169], ["O", 0.3326, 0.0011, 0.478], ["O", 0.4548, 0.298, 0.7743], ["B", 0.9601, 0.9115, 0.8281], ["O", 0.2861, 0.1577, 0.5161], ["O", 0.1882, 0.5596, 0.4933], ["O", 0.3365, 0.1164, 0.9274], ["O", 0.4732, 0.8911, 0.8679], ["B", 0.2711, 0.8218, 0.6867], ["O", 0.5065, 0.6576, 0.5521], ["B", 0.1327, 0.183, 0.5927], ["B", 0.8601, 0.5109, 0.8039], ["Al", 0.6508, 0.0328, 0.6565], ["O", 0.2347, 0.2416, 0.5798], ["O", 0.7179, 0.2207, 0.4583], ["Al", 0.175, 0.4777, 0.5363], ["O", 0.5936, 0.1036, 0.4223], ["O", 0.858, 0.4176, 0.5984], ["O", 0.3255, 0.8879, 0.6586], ["O", 0.5242, 0.1285, 0.8091], ["O", 0.0586, 0.954, 0.8469], ["O", 0.2031, 0.4894, 0.6404], ["B", 0.9793, 0.3053, 0.5278], ["B", 0.2719, 0.5418, 0.6128], ["O", 0.7765, 0.4303, 0.7913], ["O", 0.1673, 0.7786, 0.7758], ["O", 0.8917, 0.2561, 0.797], ["O", 0.8756, 0.2751, 0.5475], ["B", 0.7868, 0.3086, 0.7936], ["O", 0.2021, 0.5159, 0.9625], ["O", 0.3471, 0.7865, 0.5459], ["B", 0.2537, 0.5729, 0.9315], ["O", 0.0695, 0.1334, 0.5627], ["B", 0.5503, 0.9766, 0.8772], ["O", 0.7529, 0.236, 0.6026], ["O", 0.6813, 0.2511, 0.7921], ["O", 0.976, 0.4857, 0.8025], ["B", 0.2237, 0.2213, 0.7976], ["B", 0.4355, 0.2061, 0.7993], ["O", 0.1337, 0.4743, 0.7047], ["B", 0.5664, 0.544, 0.8782], ["Al", 0.0306, 0.7947, 0.6892], ["B", 0.687, 0.1394, 0.5843], ["O", 0.9969, 0.9371, 0.5704], ["O", 0.5629, 0.2336, 0.9602], ["B", 0.8457, 0.7389, 0.5946], ["O", 0.8687, 0.9013, 0.4273], ["O", 0.6561, 0.0535, 0.9762], ["O", 0.5179, 0.5232, 0.6697], ["O", 0.0263, 0.0978, 0.446], ["O", 0.5222, 0.8507, 0.5773], ["O", 0.7622, 0.3693, 0.6577], ["B", 0.265, 0.2465, 0.5425], ["O", 0.2413, 0.537, 0.5753], ["O", 0.0042, 0.2404, 0.4943], ["B", 0.9132, 0.5667, 0.6895], ["O", 0.7793, 0.9624, 0.6678], ["O", 0.2101, 0.1816, 0.7592], ["O", 0.8966, 0.6936, 0.4689], ["O", 0.9532, 0.3335, 0.9682], ["B", 0.4551, 0.4158, 0.7685], ["O", 0.1744, 0.7589, 0.6761], ["B", 0.4818, 0.5506, 0.6332], ["B", 0.6436, 0.1448, 0.8048], ["B", 0.2608, 0.0244, 0.9245], ["B", 0.0232, 0.7828, 0.9188], ["B", 0.7651, 0.5804, 0.5495], ["B", 0.5699, 0.101, 0.5284], ["B", 0.458, 0.7644, 0.5598], ["Al", 0.51, 0.7595, 0.8465], ["O", 0.5015, 0.4582, 0.734], ["B", 0.3389, 0.9015, 0.4563], ["O", 0.6552, 0.5428, 0.853], ["O", 0.7296, 0.5652, 0.466], ["O", 0.8526, 0.9256, 0.8444], ["O", 0.5188, 0.9696, 0.6699], ["B", 0.2633, 0.7471, 0.7538], ["O", 0.6822, 0.7402, 0.4303], ["B", 0.4256, 0.1519, 0.9031]]}, "definitions": "The barrier for holes is the channel's valence edge less the insulator's, and that for electrons is the insulator's conduction edge less the channel's. By our own rule, the glass's valence edge passes over one filled level for every 20 anions, which in oxides usually puts it 0.2 to 0.7 eV under the highest, and with nitrogen can put it further. Its conduction edge passes over up to as many empty levels that are spread over fewer than ten atoms.", "run_times": ["r²SCAN and HSE06 on the channel's crystal in our DFT code (8 atoms): 44 s on 16 vCPUs (Intel Xeon).", "melt, quench and vibrations of the glass with PET-MAD, 6 runs (130 atoms): 1,109 to 1,446 s each on 4 vCPUs (Intel Xeon).", "r²SCAN relaxation of the glass in our DFT code, 6 runs (130 atoms): 233 to 2,054 s each on 16 vCPUs (AMD EPYC, Intel Xeon).", "levels of the glass in our DFT code, once with HSE06 and twice with dielectric-dependent PBE0, 6 runs (130 atoms): 219 to 491 s each on 16 vCPUs (AMD EPYC, Intel Xeon).", "melt and quench of the insulator on the channel with PET-MAD, 10 runs (264 atoms): 1,497 to 3,263 s each on 16 vCPUs (AMD EPYC).", "r²SCAN relaxation of the stack in our DFT code, 10 runs (264 atoms): 320 to 585 s each on 16 vCPUs (AMD EPYC, Intel Xeon)."]}